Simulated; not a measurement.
{"formula": "Mo6SbS8", "space_group": "R-3", "property": "electric field gradients and quadrupole couplings", "method": {"name": "r²SCAN", "program": "dft", "known_error": "In our tests on 74 crystals, 83 quadrupole couplings of various elements lay typically 10% from the measured ones, and within 25% four times in five, though small ones can be far off."}, "notes": ["The gradients are for atoms at rest. Vzz is the tensor's principal value of largest size. A coupling is the size of eQVzz/h, for the isotope's tabulated quadrupole moment Q (Stone, IAEA, INDC(NDS)-0833, 2021). A site's number counts its element's sites in the structure's order.", "Spin–orbit coupling is left out, which can move the gradients at and beside Sb. In our tests it moved some heavy elements' by next to nothing, and Bi's in Bi₂Se₃ by over half."], "caution": "Some of these results are doubtful; see the notes after them.", "values": {"sites": {"Mo": {"Vzz_1e21_V_per_m2": 2.67, "asymmetry": 0.74, "isotope": "95Mo", "quadrupole_coupling_size_MHz": 1.42, "highest_NQR_line_MHz": 0.392}, "Sb": {"Vzz_1e21_V_per_m2": -0.78, "asymmetry": 0.0, "Vzz_axis": "along c (towards a neighbouring S)", "isotope": "121Sb", "quadrupole_coupling_size_MHz": 10.2, "highest_NQR_line_MHz": 3.06}, "S1": {"Vzz_1e21_V_per_m2": 4.58, "asymmetry": 0.0, "isotope": "33S", "quadrupole_coupling_size_MHz": 7.68, "highest_NQR_line_MHz": 3.84}, "S2": {"Vzz_1e21_V_per_m2": -4.63, "asymmetry": 0.47, "isotope": "33S", "quadrupole_coupling_size_MHz": 7.78, "highest_NQR_line_MHz": 4.03}}}, "structure": {"cell": {"a": 9.249, "c": 11.221}, "sites": [["Mo", "18f", 0.0159, 0.1738, 0.4011], ["Sb", "3a", 0, 0, 0], ["S", "6c", 0, 0, 0.2374], ["S", "18f", 0.0053, 0.3804, 0.2528]], "relaxed_in": "r²SCAN", "starting_structure": "a calculated one from the Materials Project"}, "ground_state": {"method": "r²SCAN", "program": "dft", "energy_above_hull_meV_per_atom": 88, "magnetic_order": "none"}, "notes_on_the_results": {"notes": ["At Sb, a coarser mesh of k-points changes the gradient by 7%.", "By Löwdin's projections, Sb's p orbital along the axis of Vzz holds 0.75 electrons, and the two across it 0.79 each on average. These counts move charge from anions to cations, so they compare only between sites with like neighbours, and to about 0.03 electron. In our tests an imbalance of under 0.2 electron followed the gradient poorly.", "At Mo, S1 and S2, a coarser mesh of k-points may change the gradient by up to a quarter, or by 0.04 × 10²¹ V/m² where it is small."]}, "run_times": {"this_property": ["r²SCAN single point with electric field gradients, 2 runs (15 atoms): 7 s (324 k-points) and 12 s (686 k-points) on 16 vCPUs (AMD EPYC).", "r²SCAN single point (15 atoms, 324 k-points): 10 s on 16 vCPUs (AMD EPYC).", "Together these used 7.7 vCPU-minutes."]}}